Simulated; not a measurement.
{"formula": "Rb4NaCe3Te8", "space_group": "R-3m", "property": "a calculation that gave no result", "of": {"calculation": "small strains"}, "method": {"name": "small strains, for the crystal as relaxed in r²SCAN+rVV10", "program": "The DFT code for the ground state"}, "notes": ["The remaining notes are on the crystal's structure and ground state.", "r²SCAN leaves the 4f electron of trivalent Ce at the Fermi level, which can make an insulator a metal. A partly filled 4f shell has several states in r²SCAN, and a calculation can end in one that is up to 0.1 eV per atom above the lowest.", "r²SCAN+rVV10 can give a metal moments that are too large, or that the real one lacks, and can choose the wrong order."], "caution": "The crystal's structure or ground state is in some doubt; see the notes after the results.", "structure": {"cell": {"a": 9.237, "c": 25.046}, "sites": [["Rb", "3a", 0, 0, 0], ["Rb", "9e", 0.5, 0, 0], ["Na", "3b", 0, 0, 0.5], ["Ce", "9d", 0.5, 0, 0.5], ["Te", "6c", 0, 0, 0.2351], ["Te", "18h", 0.1606, 0.8394, 0.0995]], "relaxed_in": "r²SCAN+rVV10", "starting_structure": "a calculated one from the Alexandria database"}, "ground_state": {"method": "r²SCAN+rVV10", "program": "dft", "energy_above_hull_meV_per_atom": 54, "magnetic_order": "antiferromagnetic"}, "notes_on_the_results": {"notes": ["A strained cell's electrons did not reach self-consistency.", "The remaining notes are on the crystal's structure and ground state.", "In its magnetic order, a distortion shifts atoms by up to 0.03 Å, which is averaged out in the structure that is given.", "The ground state's Fermi level lies less than 0.1 eV below a gap of about 0.3 eV, with 2 holes between them for every 32 atoms."]}, "run_times": {"this_calculation": ["r²SCAN+rVV10 relaxation in a fixed cell for the elastic constants, with its SCF unconverged, 5 runs (32 atoms, 100 k-points, spin-polarised): 12 to 33 min each on 16 vCPUs (AMD EPYC), summing to 1.7 h.", "r²SCAN+rVV10 relaxation in a fixed cell for the elastic constants (32 atoms, 100 k-points, spin-polarised, 5 steps): 36 min on 16 vCPUs (AMD EPYC).", "Together these used 37 vCPU-hours."]}}